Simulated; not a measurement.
{"formula": "Ho2Mo2C3", "space_group": "C2/m", "property": "relaxed structure and formation energy", "method": {"name": "r²SCAN", "program": "our DFT code", "known_error": "On compounds of trivalent lanthanides with 4f in the core in our tests, it missed measured volumes by 1.5% and five formation enthalpies by 0.1 eV per atom on average. Its competing phases and elements may have used any of our builds. Put on one zero, their energies agreed within 0.13 meV per atom in nine of ten, but about one magnetic run in fifty ended in another state."}, "notes": ["A learned potential took the relaxation's first steps, and DFT finished it. No distortion of lower symmetry was looked for, except any that an order of spins or orbitals brings, so the crystal may be unstable against one.", "The hull is built from a list of measured and predicted phases of these elements, in the same method. Most of those were relaxed by a learned potential and then loosely by DFT, which in a few left the potential's cell as it was.", "The states at the Fermi level are averaged over about 0.1 eV.", "A label such as C1 counts that element's sites, in the structure's order.", "The relaxed crystal is itself among the listed phases, one from the Materials Project.", "Ho is calculated as trivalent, with its 4f electrons held in the core, so their moment and levels are left out. Its PAW file is pslibrary's, regenerated with an added f projector that was set by agreement with VASP.", "Holding 4f in the core leaves false steps in formation energy from one lanthanide to the next. The energy above the hull mostly cancels these steps. A frozen 4f shell overstates the lanthanides' contraction."], "structure": {"cell": {"a": 11.26, "b": 3.376, "c": 5.662, "beta": 107.89}, "sites": [["Ho", "4i", 0.3862, 0, 0.6799], ["Mo", "4i", 0.1499, 0, 0.8743], ["C", "2a", 0, 0, 0], ["C", "4i", 0.2719, 0, 0.2426]], "relaxed_in": "r²SCAN", "before_relaxation": {"source": "a calculated one from the Materials Project", "space_group": "C2/m", "cell": {"a": 11.247, "b": 3.363, "c": 5.644, "beta": 108.2}, "sites": [["Ho", "4i", 0.3859, 0, 0.6804], ["Mo", "4i", 0.1497, 0, 0.8732], ["C", "2a", 0, 0, 0], ["C", "4i", 0.2714, 0, 0.2442]]}}, "values": {"formation_energy_eV_per_atom": -0.454, "energy_above_hull_meV_per_atom": 31, "band_gap_eV": 0.0, "states_at_fermi_level_per_eV_per_atom": 0.36, "unenhanced_sommerfeld_coefficient_mJ_per_K2_per_mol_of_atoms": 0.86, "density_g_per_cm3": 9.04, "volume_Å3_per_atom": 14.63, "magnetic_order_without_4f_moments": "none", "dimensions_of_bonding": 3, "is_polar": false, "nearest_neighbours_Å": {"Mo–C": 2.02, "Ho–C": 2.41}, "neighbours": {"Ho": "5 C (1 at 2.41, 2 at 2.52 and 2 at 2.59 Å), 7 Mo at 3.17 to 3.47 Å and 6 Ho at 3.38 to 3.74 Å", "Mo": "4 C (1 at 2.02, 2 at 2.10 and 1 at 2.12 Å), 4 Mo (2 at 2.83 and 2 at 3.38 Å) and 7 Ho at 3.17 to 3.47 Å", "C1": "2 Mo at 2.02 Å (180° apart) and 4 Ho at 2.52 Å", "C2": "3 Mo (2 at 2.10 and 1 at 2.12 Å) and 3 Ho (1 at 2.41 and 2 at 2.59 Å)"}, "lowest_mixture_of_other_formulas": [{"formula": "Ho5Mo2C7", "space_group": "Cmmm", "share_of_atoms": 0.8, "formation_energy_eV_per_atom": -0.519, "structure_is_by_analogy": true}, {"formula": "Mo", "share_of_atoms": 0.114}, {"formula": "Mo2C", "space_group": "Pbcn", "share_of_atoms": 0.086, "formation_energy_eV_per_atom": -0.132, "structure_is_from": "the Materials Project"}], "energy_above_that_mixture_meV_per_atom": -28}, "measured": ["Measured: volume 14.50 Å³/atom (diffraction)."], "notes_on_the_results": {"notes": ["Through its 5 C, Ho shares edges with 5 Ho and 3 Mo, and corners with 2 Ho (Ho–C–Ho 180°) and 7 Mo. Through its 4 C, Mo shares edges with 3 Ho and 2 Mo, and corners with 7 Ho and 3 Mo (Mo–C–Mo 107 to 180°).", "The formation energy is relative to hcp Ho (taken without spin, though weak 5d moments would lower that metal by about 20 meV per atom in r²SCAN with 4f frozen), bcc Mo and graphite.", "The crystal lies 31 meV per atom above another structure of this formula, a measured one (COD 1521828) in space group C2/m too but with its atoms arranged differently. That structure has a formation energy of −0.485 eV per atom and 14.6 Å³ per atom, and is listed with 7 atoms in its primitive cell. On its own mesh of k-points, that structure's gap is zero in r²SCAN.", "No lower state came from starting with parallel or opposed spins."]}, "run_times": {"relaxation_and_ground_state": ["The learned potential PET-OMat, first guess at the structure, which DFT may not use (7 atoms): 10 s on 4 vCPUs (AMD EPYC).", "Our DFT code, r²SCAN single point, 9 runs (7 atoms): from 11 s (96 k-points, spin-polarised) to 26 s (384 k-points, spin-polarised, light settings) on 4 vCPUs (AMD EPYC), summing to 2.2 min.", "Our DFT code, r²SCAN single point, 5 runs: from 10 s (7 atoms, 972 k-points) to 28 s (14 atoms, 240 k-points, spin-polarised, light settings) on 16 vCPUs (AMD EPYC), summing to 80 s.", "Our DFT code, r²SCAN relaxation (7 atoms, 432 k-points, 6 steps): 16 s on 16 vCPUs (AMD EPYC).", "Our DFT code, r²SCAN single point with band energies (7 atoms, 432 k-points, bands at 551 k-points): 13 s on 16 vCPUs (AMD EPYC).", "Together these used 39 vCPU-minutes."]}}